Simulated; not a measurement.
{"formula": "Ba3Ga2Ge4", "space_group": "C2/m", "property": "plasma frequency and Fermi velocity", "method": {"name": "r²SCAN", "program": "The DFT code and BoltzTraP2 26.3.1", "known_error": "In our tests on 28 metals, its plasma frequencies missed the measured ones by 13% in the median and were mostly too high, most of all in the magnets Fe and FeSn, at 1.7 and 2.6 times the measured."}, "notes": ["BoltzTraP2 interpolated the bands from 551 irreducible k-points. The sums over the Fermi surface are at 300 K, without spin–orbit coupling. The plasma frequency is Drude's, unscreened. All electrons are taken to have one mean free path λ, which isn't calculated. Correlations that make electrons heavier are left out."], "caution": "The crystal's structure or ground state is in some doubt; see the notes after the results.", "structure": {"cell": {"a": 12.864, "b": 4.294, "c": 9.079, "beta": 90.05}, "sites": [["Ba", "2a", 0, 0, 0], ["Ba", "4i", 0.3345, 0, 0.333], ["Ga", "4i", 0.4103, 0, 0.7417], ["Ge", "4i", 0.074, 0, 0.4058], ["Ge", "4i", 0.2567, 0, 0.9207]], "relaxed_in": "r²SCAN", "starting_structure": "a calculated one from the Alexandria database"}, "values": {"plasma_frequency_eV": 2.93, "rms_fermi_velocity_1e5_m_per_s": 4.34, "resistivity_times_mean_free_path_1e-16_ohm_m2": 26.3, "lowest_plasma_frequency_eV": 2.51, "highest_plasma_frequency_eV": 3.33, "resistivity_times_mean_free_path_along_best_axis_1e-16_ohm_m2": 21.0, "resistivity_times_mean_free_path_along_worst_axis_1e-16_ohm_m2": 34.0}, "ground_state": {"method": "r²SCAN", "program": "dft", "energy_above_hull_meV_per_atom": 23, "magnetic_order": "none"}, "notes_on_the_results": {"notes": ["The plasma frequency is 3.33 eV along b, 2.89 at 11° from a and 2.51 at 11° from the normal to the ab plane, with a root mean square of 2.93. On their own k-mesh, these sums have 0.48 states per eV and atom at the Fermi level.", "The resistivity times λ is 21.0 × 10⁻¹⁶ Ω m² along b, 27.0 at 4° from a and 34.0 at 4° from the normal to the ab plane, with a harmonic mean of 26.3.", "The remaining notes are on the crystal's structure and ground state.", "The crystal's relaxation moved far from the starting structure."]}, "run_times": {"this_property": ["r²SCAN single point with band energies, 5 runs (9 atoms, 162 k-points): from 11 s (bands at 85 k-points) to 24 s (bands at 551 k-points) on 16 vCPUs (AMD EPYC), summing to 82 s.", "BoltzTraP2, band interpolation and Boltzmann transport, 3 runs (9 atoms, 4 bands): from 2 s (85 irreducible k-points) to 4 s (551 irreducible k-points) on 4 vCPUs (AMD EPYC), summing to 8 s.", "Together these used 22 vCPU-minutes."]}}